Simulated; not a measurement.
{"formula": "Ti2MnRh", "space_group": "P4/mmm", "property": "phonon-limited electrical resistivity", "method": {"name": "Harmonic phonons and their coupling to the electrons by linear response in r²SCAN, without spin–orbit coupling, and then the Boltzmann equation, whose result our own script scales to the converged plasma energy", "program": "dft", "known_error": "In our tests it gave 0.35 to 1.6 times the measured resistivities of 37 compounds, and typically 0.85 times."}, "notes": ["Its metals are perfectly ordered here, and a real alloy of them may not be. The resistivity is the ordered model's. Scattering by disorder is left out, and can far outweigh the phonons', so the disordered alloy's may be many times higher.", "The mesh of phonons stands for a supercell 12 Å wide. The electrons' smearing of 0.4 eV, with which the phonons were calculated, can hide a weak charge-density wave. For the sums over the Fermi surface, the phonons and their coupling were interpolated onto a much denser mesh.", "The resistivity that is given without an axis is the inverse of the conductivity's mean over directions, the mean free path is a mean too, and the plasma energy a root mean square.", "In our tests on 20 superconductors, λ in r²SCAN was typically 1.5 times the value inferred from experiment."], "caution": "The crystal's structure or ground state is in some doubt; see the notes after the results.", "values": {"resistivity_300K_microohm_cm": 11, "resistivity_by_axis_300K_microohm_cm": {"a": 10, "c": 14}, "resistivity_rise_300K_percent_per_K": 0.4, "resistivity_77K_microohm_cm": 1.1, "resistivity_of_8nm_wire_along_best_of_three_axes_300K_microohm_cm": 42, "current_weighted_mean_free_path_300K_nm": 34, "drude_lifetime_300K_fs": 59, "electronic_thermal_conductivity_by_wiedemann_franz_300K_W_per_m_K": 65, "plasma_energy_eV": 2.7, "plasma_energy_by_axis_eV": {"a": 2.9, "c": 2.4}, "root_mean_square_fermi_speed_1e6_m_per_s": 0.46, "states_of_both_spins_at_fermi_level_per_eV_per_atom": 0.18, "electron_phonon_coupling_lambda": 0.08, "transport_electron_phonon_coupling": 0.08, "phonon_energy_below_which_half_of_the_transport_coupling_lies_meV": 26, "phonon_energy_below_which_half_of_the_resistivity_at_77K_lies_meV": 21}, "structure": {"cell": {"a": 3.01, "c": 6.075}, "sites": [["Ti", "2g", 0, 0, 0.2345], ["Mn", "1c", 0.5, 0.5, 0], ["Rh", "1d", 0.5, 0.5, 0.5]], "relaxed_in": "r²SCAN", "starting_structure": "a calculated one from the Open Quantum Materials Database"}, "ground_state": {"method": "r²SCAN", "program": "dft", "energy_above_hull_meV_per_atom": 0, "magnetic_order": "none"}, "notes_on_the_results": {"notes": ["In μΩ cm, the resistivity is 1207 times the transport coupling, λ_tr, over the square of the plasma energy in eV, times 0.91 for how fully 300 K excites the phonons, and times 0.90 for the rest: the current favours the states that scatter least, and the bands change within kT of the Fermi level. The rise with temperature and the value at 77 K are by Ziman's formula, which at 77 K lay 10 to 80% above the full Boltzmann equation in our tests.", "The wire is a square one along a, the best of three directions at right angles, whose walls scatter every electron diffusely. Wires in other directions may differ: in our two tests on cubic metals, they gave up to 7% more in NiAl, and about twice as much in ReO₃.", "The mean free path isn't scaled to the converged plasma energy, and its convergence with the mesh for the Fermi surface wasn't checked. With an eighth of the points on the mesh for the Fermi surface, the resistivity comes out 1% lower, and changes by up to 2% along single directions, and the wire's differs by under 1%. The full mesh's density of states is within 3% of the converged one. The phonons' own mesh wasn't refined.", "The remaining notes are on the crystal's structure and ground state.", "Learned potentials relaxed some other structures of this formula and put them higher, and DFT didn't calculate them, so one may still be lower."]}, "run_times": {"this_property": ["r²SCAN single point (4 atoms, 192 k-points): 3 s on 4 vCPUs (Intel Xeon).", "r²SCAN relaxation (4 atoms, 648 k-points, 4 steps): 7 s on 4 vCPUs (Intel Xeon).", "r²SCAN relaxation (4 atoms, 3,872 k-points, 3 steps): 12 s on 16 vCPUs (Intel Xeon).", "r²SCAN DFPT electron–phonon coupling with its ground state, Boltzmann resistivity and Eliashberg equations (4 atoms, 864 k-points, 32-point q-mesh, 10,976-point fine k- and q-mesh): 5.5 min on 60 vCPUs (Intel Xeon).", "Together these used 5.5 vCPU-hours."]}}